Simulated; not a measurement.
{"formula": "AcP2O6Cl", "space_group": "C2/c", "property": "band gap", "method": {"name": "HSE06, without phonons or spin–orbit coupling, but for the values that name the coupling", "program": "dft", "known_error": "In our tests on crystals other than halides to which it gave 4 to 6 eV, HSE06 missed 14 measured band gaps by 0.4 eV on average, nearly always too narrow, and 28 edges of absorption by as much, either way."}, "notes": ["The change that spin–orbit coupling makes to the gap is from HSE06 made self-consistent with it."], "caution": "The crystal's structure or ground state is in some doubt; see the notes after the results.", "structure": {"cell": {"a": 12.301, "b": 10.821, "c": 4.454, "beta": 92.03}, "sites": [["Ac", "4e", 0, 0.2777, 0.25], ["P", "8f", 0.2308, 0.4128, 0.81], ["O", "8f", 0.1125, 0.3795, 0.7603], ["O", "8f", 0.2491, 0.4566, 1.1494], ["O", "8f", 0.1852, 0.1795, 0.2586], ["Cl", "4e", 0, 0.8891, 0.25]], "relaxed_in": "r²SCAN", "starting_structure": "a calculated one from the Alexandria database"}, "values": {"band_gap_eV": 5.98, "gap_type": "direct", "valence_top_at": "Γ", "conduction_bottom_at": "Γ", "least_direct_gap_eV": 5.98, "band_gap_with_spin_orbit_eV": 5.98, "least_direct_gap_with_spin_orbit_eV": 5.98}, "ground_state": {"method": "r²SCAN", "program": "dft", "energy_above_hull_meV_per_atom": 49, "band_gap_eV": 5.14, "band_gap_with_spin_orbit_eV": 5.13, "magnetic_order": "none"}, "notes_on_the_results": {"notes": ["The remaining notes are on the crystal's structure and ground state.", "The crystal's relaxation moved far from the starting structure."]}, "run_times": {"this_property": ["HSE06 single point with band energies (20 atoms, 24 k-points, bands at 2 k-points): 37 s on 16 vCPUs (Intel Xeon).", "HSE06 single point (20 atoms, 12 k-points): 15 s on 16 vCPUs (Intel Xeon).", "HSE06+SOC single point (20 atoms, 12 k-points): 3.5 min on 32 vCPUs (Intel Xeon).", "Together these used 2.1 vCPU-hours."]}}